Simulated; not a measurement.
{"formula": "C14H16N2O", "space_group": "P-1", "property": "orbital make-up of the electronic states", "method": {"name": "r²SCAN+rVV10, with Löwdin's projections of the states", "program": "our DFT code", "known_error": "In our tests on 61 crystals, our DFT code and VASP agreed within 0.05 eV on a centre and 1 point on a share nine times in ten, but another choice of orbitals often changes a share by 10 to 60% of itself, and typically moves a centre by 0.1 eV, or by 0.3 for an early metal's d and 0.7 for a metal's p."}, "notes": ["Our DFT code projects the states on free atoms' orbitals, made orthogonal by Löwdin's method, and our own script averages over energy, so counts and shares are approximate.", "A shell's centre is the mean energy of the middle 80% of its filled states, over all its element's atoms, and its marks are the means around their 10% and 90% points. Its count includes its share of the bonds, so a formally empty shell has one too.", "Energies are from the valence-band top, and states are counted down to −12 eV. A shell may have gaps between its marks, so its centre is a mean and needn't be a level. Weight in a distant band can pull a mark far out, and the centre too.", "The shares of the highest filled and the lowest empty state are means over any states that are degenerate with them. Those within 0.3 eV can differ, since a flatter band nearby can outweigh that state.", "The rest of the states lies in shells that aren't named, such as most elements' outer s, or in no orbital, as between the atoms.", "The remaining notes are on the crystal's structure and ground state.", "In a crystal of molecules, the gap in r²SCAN+rVV10 was typically 35 to 45% narrower than by G₀W₀ in our tests."], "caution": "Some of these results are doubtful; see the notes after them.", "values": {"filled_shells": {"C 2p": {"electrons_per_atom": 2.8, "centre_eV": -5.09, "lower_mark_eV": -9.2, "upper_mark_eV": -1.5}, "H 1s": {"electrons_per_atom": 0.7, "centre_eV": -5.53, "lower_mark_eV": -10.0, "upper_mark_eV": -3.0}, "O 2p": {"electrons_per_atom": 4.7, "centre_eV": -3.46, "lower_mark_eV": -7.0, "upper_mark_eV": -0.8}, "N 2p": {"electrons_per_atom": 3.6, "centre_eV": -4.6, "lower_mark_eV": -9.9, "upper_mark_eV": -0.8}}, "shares_within_0.3_eV_of_the_valence_band_top_percent": {"C 2p": 64, "O 2p": 16, "N 2p": 14, "H 1s": 4, "the rest": 2}, "shares_within_0.3_eV_of_the_conduction_band_bottom_percent": {"C 2p": 78, "O 2p": 9, "N 2p": 5, "H 1s": 5, "the rest": 3}, "shares_of_the_highest_filled_state_percent": {"C 2p": 67, "O 2p": 16, "N 2p": 12, "H 1s": 4, "the rest": 2}, "shares_of_the_lowest_empty_state_percent": {"C 2p": 78, "O 2p": 10, "H 1s": 6, "N 2p": 3, "the rest": 3}}, "structure": {"cell": {"a": 5.822, "b": 9.097, "c": 11.57, "alpha": 110.54, "beta": 87.64, "gamma": 98.66}, "sites": [["C", "2i", 0.0164, 0.1313, 0.2401], ["C", "2i", 0.0362, 0.1713, 0.8587], ["C", "2i", 0.054, 0.5821, 0.7187], ["C", "2i", 0.0914, 0.0254, 0.8416], ["C", "2i", 0.096, 0.7577, 0.778], ["C", "2i", 0.1197, 0.806, 0.2292], ["C", "2i", 0.1292, 0.3159, 0.9646], ["C", "2i", 0.2083, 0.849, 0.4313], ["C", "2i", 0.2276, 0.1659, 0.3186], ["C", "2i", 0.2165, 0.5201, 0.6106], ["C", "2i", 0.2764, 0.8399, 0.8729], ["C", "2i", 0.3142, 0.7289, 0.188], ["C", "2i", 0.4074, 0.7777, 0.3987], ["C", "2i", 0.46, 0.7155, 0.2744], ["H", "2i", -0.016, 0.371, 0.0158], ["H", "2i", 0.0789, 0.5282, 0.7874], ["H", "2i", 0.1265, 0.4573, 0.3131], ["H", "2i", 0.1627, 0.9012, 0.5277], ["H", "2i", 0.186, 0.1494, 0.4064], ["H", "2i", 0.1717, 0.3919, 0.5663], ["H", "2i", 0.2042, 0.5756, 0.5418], ["H", "2i", 0.2312, 0.4056, 0.9327], ["H", "2i", 0.2358, 0.2916, 0.029], ["H", "2i", 0.3087, 0.2879, 0.3372], ["H", "2i", 0.3547, 0.0875, 0.2738], ["H", "2i", 0.3535, 0.6869, 0.0904], ["H", "2i", 0.3768, 0.0837, 0.9719], ["H", "2i", 0.3966, 0.5451, 0.6428], ["H", "2i", 0.3858, 0.3408, 0.7537], ["H", "2i", 0.5182, 0.7714, 0.4692], ["O", "2i", 0.4149, 0.7793, 0.9148], ["N", "2i", 0.0649, 0.862, 0.3494], ["N", "2i", 0.2623, 0.9982, 0.9097]], "relaxed_in": "r²SCAN+rVV10", "starting_structure": "a measured one from the Crystallography Open Database"}, "ground_state": {"method": "r²SCAN+rVV10", "program": "our DFT code", "energy_above_hull_meV_per_atom": 152, "magnetic_order": "none"}, "notes_on_the_results": {"notes": ["What a shell has below the lowest energy that is counted, as in the 2s bands of N, O and F, is left out, so its count can be short. That limit may run through a band here, so the marks and centres of H 1s may depend on it.", "The remaining notes are on the crystal's structure and ground state.", "Its volume ends 8% smaller than in the measured structure from which it began. The calculation leaves out thermal and zero-point expansion."]}, "run_times": {"this_property": ["Our DFT code, r²SCAN+rVV10 single point with density of states (66 atoms, 45 k-points, 350-point k-mesh for the density of states): 2.3 min on 16 vCPUs (AMD EPYC)."]}}